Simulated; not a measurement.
{"formula": "SrZnO2", "space_group": "Pnma", "property": "point defect", "of": {"defect": "Dy on Sr's site"}, "method": {"name": "HSE06 supercell at one k-point, with the atoms relaxed from where r²SCAN left them after a search in PBEsol, and corrected for its size, with r²SCAN's changes of energy in a larger supercell of 192 atoms, with the 4f electrons of Dy held in the core, as many as Dy³⁺ has", "program": "VASP 6.6.1, with our DFT code for the band gap and the permittivities, and pydefect 0.10.1 for the correction", "known_error": "This sort of defect wasn't checked systematically, but donors' levels deeper than 0.1 eV were 0.3 eV from measured ones on average, and anion vacancies' 0.5 eV; any level at which the 4f shell of Dy gains or loses an electron is missing, and so is any charge that needs one; those tests had no larger supercell and no relaxation in the hybrid."}, "notes": ["Charges from +1 to −1 were calculated, in a supercell of 96 atoms whose images lie 11.6 Å apart. There, at one mean-value k-point, away from Γ, VASP relaxed 18 defect structures with PBEsol, and then, with r²SCAN, the best at each charge that the defect held. A relaxation stops, often at its first step in the second functional, once it is predicted to gain under 4 meV more in the first or 8 meV in the second, and that gain is counted. One that runs out of steps may have up to 50 meV left. The size correction (after Kumagai and Oba) uses a static permittivity of 12.0 to 15.2 by axis.", "Only the nearest neighbours are listed, so longer bonds may be left out.", "The remaining notes are on the crystal's structure and ground state.", "The gap in r²SCAN is typically 20 to 30% too narrow, by our tests."], "caution": "Some of these results are doubtful; see the notes after them.", "structure": {"cell": {"a": 5.818, "b": 3.337, "c": 11.331}, "sites": [["Sr", "4c", 0.1924, 0.25, 0.131], ["Zn", "4c", 0.2934, 0.25, 0.8688], ["O", "4c", 0.0489, 0.25, 0.7418], ["O", "4c", 0.2619, 0.25, 0.4585]], "relaxed_in": "r²SCAN", "starting_structure": "a measured one from the Crystallography Open Database"}, "values": {"host_band_gap_eV": 3.83, "stable_charges": [1, 0], "transition_levels": [{"charges": "+1/0", "above_valence_band_eV": 3.8, "below_conduction_band_eV": 0.03, "kind": "shallow donor"}]}, "ground_state": {"method": "r²SCAN", "program": "our DFT code", "energy_above_hull_meV_per_atom": 0, "magnetic_order": "none"}, "notes_on_the_results": {"notes": ["VASP then relaxed the perfect cell and three of the defect's structures in HSE06, on the same lattice. The perfect cell's atoms moved by up to 0.02 Å, which gained 0.03 eV, and the defect's structures were given the same moves beforehand. The valence-band top is the perfect cell's highest level, moved by r²SCAN's step from its k-point to the true top. The gap of 3.83 eV is HSE06's by our DFT code on r²SCAN's structure, less the 0.01 eV by which relaxing narrowed it at the cell's k-point.", "With r²SCAN, VASP also relaxed the states that are stable or nearly so in a larger supercell, of 192 atoms whose images lie 15.1 Å apart, and corrected them likewise. That changed their energies by 0.00 eV at +1. HSE06 wasn't run in that cell, and its energies at those charges are given the same changes.", "As the Fermi level rises through the gap, the defect's charge goes from +1 to 0. (+1/0) is shallow: no deeper state of its electron was found, and a hydrogen-like model with a calculated band mass of 0.34 free-electron masses binds it by roughly 0.027 eV. No negative state was found to be stable in the gap.", "Counting from the valence-band top, the study from r²SCAN's energies, in HSE06's gap of 3.84 eV on r²SCAN's structure, has (+1/0) shallow, about 0.027 eV from the conduction-band bottom by a hydrogen-like model.", "At a charge of +1, it has 7 O at 2.37 to 2.47 Å and 1 Zn at 3.07 Å, where Sr had 7 O at 2.57 to 2.69 Å and 1 Zn at 3.03 Å.", "In HSE06 some of the charge is in a band at a charge of 0, so that state is left out.", "The defect's own relaxation in HSE06 gained 0.01 eV at +1 and 0.03 eV at −1.", "The 4f electrons of Dy are held in the core, so any band edge, level or trapping that they would bring is left out. At a charge of −1 the extra electrons spread widely from each of the search's usual starting structures that settled in PBEsol, whose conduction band lies too low. So four distorted starting structures were relaxed again at a k-point where that band lies 0.54 eV higher. The lowest structure that kept those electrons localised was relaxed in r²SCAN at the usual k-point, and kept them there too.", "These further numbers aren't settled. A state at a charge of 0 isn't counted, since some of the charge is in a band. If it is counted, then by HSE06's own states, at +1, 0 and −1, (+1/0) lies 0.48 eV inside the conduction band. The energy of so spread an electron depends on the cell. At its one k-point, the perfect crystal's lowest empty level lies 0.80 eV above the conduction-band bottom, and the electron gains up to 0.10 eV by exchange with itself.", "A shallow level's depth isn't the hybrid's own, since the model takes its mass and permittivity from the study in r²SCAN. HSE06 often makes so wide a gap too narrow, by a few tenths of an eV or, in the widest, by over 2 eV, so levels may lie further from one edge or both than is given, and one just inside the true gap may be missed.", "The remaining notes are on the crystal's structure and ground state.", "Learned potentials relaxed some other structures of this formula and put them higher, and DFT didn't calculate them, so one may still be lower."]}, "run_times": {"this_property": ["Our DFT code, r²SCAN single point (16 atoms, 40 k-points): 11 s on 4 vCPUs (Intel Xeon 6975P-C).", "Our DFT code, HSE06 single point with band energies (16 atoms, 40 k-points, bands at 3 k-points): 47 s on 16 vCPUs (AMD EPYC 9R45).", "Our DFT code, r²SCAN single point with band energies (16 atoms, 135 k-points, bands at 4 k-points): 17 s on 4 vCPUs (Intel Xeon 6975P-C).", "Our DFT code, r²SCAN DFPT Γ-point phonons, permittivity and Born charges with their ground state (16 atoms, 64 k-points, further k-points of its own for the field's response): 5 s on one H100 GPU.", "pydefect, finite-size charge corrections, 21 runs: 2 to 3 s each on 4 vCPUs, summing to 49 s.", "Its runs, timed or not, include those on the perfect crystal, and the semilocal search for the defect's structures."]}}